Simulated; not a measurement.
{"formula": "SrAuScSe3", "space_group": "Cmcm", "property": "relaxed structure and formation energy", "method": {"name": "r²SCAN", "program": "dft", "known_error": "On compounds other than oxides and halides in our tests, it missed measured formation enthalpies by 0.06 eV per atom and volumes by 1.6% on average. Its competing phases and elements may have used any of our builds. Put on one zero, their energies agreed within 0.13 meV per atom in nine of ten, but about one magnetic run in fifty ended in another state."}, "notes": ["A learned potential took the relaxation's first steps, and DFT finished it. No distortion of lower symmetry was looked for, except any that an order of spins or orbitals brings, so the crystal may be unstable against one.", "The values with spin–orbit coupling rest on a further run, with no atom moved. All the others leave it out.", "The hull is built from a list of measured and predicted phases of these elements, in the same method. Most of those were relaxed by a learned potential and then loosely by DFT, which in a few left the potential's cell as it was.", "In our tests the cohesive energies of 22 transition metals missed by 0.4 eV per atom on average, and a compound carries its elements' errors in proportion.", "A label such as Se1 counts that element's sites, in the structure's order.", "Our list of phases has no other structure of this formula, so none was compared.", "The gap in r²SCAN is typically 20 to 30% too narrow, by our tests."], "structure": {"cell": {"a": 4.047, "b": 13.608, "c": 10.474}, "sites": [["Sr", "4c", 0, 0.2427, 0.25], ["Au", "4c", 0, 0.5415, 0.25], ["Sc", "4a", 0, 0, 0], ["Se", "4c", 0, 0.9155, 0.25], ["Se", "8f", 0, 0.3633, 0.5421]], "relaxed_in": "r²SCAN", "before_relaxation": {"source": "a calculated one from the Open Quantum Materials Database", "space_group": "Cmcm", "cell": {"a": 4.036, "b": 13.653, "c": 10.415}, "sites": [["Sr", "4c", 0, 0.2401, 0.25], ["Au", "4c", 0, 0.5387, 0.25], ["Sc", "4a", 0, 0, 0], ["Se", "4c", 0, 0.9132, 0.25], ["Se", "8f", 0, 0.3619, 0.5411]]}}, "values": {"formation_energy_eV_per_atom": -1.538, "energy_above_hull_meV_per_atom": 109, "cohesive_energy_eV_per_atom": 4.34, "band_gap_eV": 1.19, "gap_is_direct": false, "least_direct_gap_eV": 1.29, "density_g_per_cm3": 6.52, "volume_Å3_per_atom": 24.03, "magnetic_order": "none", "formation_energy_with_spin_orbit_eV_per_atom": -1.536, "band_gap_with_spin_orbit_eV": 1.13, "least_direct_gap_with_spin_orbit_eV": 1.22, "dimensions_of_bonding": 3, "is_polar": false, "nearest_neighbours_Å": {"Au–Se": 2.53, "Sc–Se": 2.78, "Sr–Se": 3.1}, "neighbours": {"Sr": "8 Se (2 at 3.10, 4 at 3.30 and 2 at 3.47 Å) and 2 Au at 3.40 Å", "Au": "4 Se (2 at 2.53 and 2 at 2.65 Å) and 4 Sc at 3.36 Å [AuSe₄ tetrahedron, angles 99 to 118°]", "Sc": "6 Se (4 at 2.78 and 2 at 2.86 Å) and 4 Au at 3.36 Å [ScSe₆ octahedron, angles 83 to 97°]", "Se1": "2 Au at 2.65 Å, 2 Sc at 2.86 Å and 2 Sr at 3.10 Å", "Se2": "1 Au at 2.53 Å, 2 Sc at 2.78 Å and 3 Sr (2 at 3.30 and 1 at 3.47 Å)"}, "lowest_mixture_of_other_formulas": [{"formula": "SrSc2Se4", "space_group": "Pnma", "share_of_atoms": 0.583, "formation_energy_eV_per_atom": -2.106, "structure_is_by_analogy": true}, {"formula": "AuSe", "space_group": "C2/m", "share_of_atoms": 0.167, "formation_energy_eV_per_atom": -0.132, "structure_is_from": "the Materials Project"}, {"formula": "SrSe", "space_group": "Fm-3m", "share_of_atoms": 0.167, "formation_energy_eV_per_atom": -2.376, "structure_is_from": "the Materials Project"}, {"formula": "Au", "share_of_atoms": 0.083}], "energy_above_that_mixture_meV_per_atom": 109}, "notes_on_the_results": {"notes": ["Through its 8 Se, Sr shares faces with 2 Sr, edges with 4 Sr, 3 Au and 6 Sc, and corners with 4 Au and 4 Sc. Through its 4 Se, Au shares edges with 3 Sr and 4 Sc, and corners with 4 Sr and 2 Au (Au–Se–Au 99°). Through its 6 Se, Sc shares edges with 6 Sr, 4 Au and 2 Sc, and corners with 4 Sr and 2 Sc (Sc–Se–Sc 133°).", "The formation energy is relative to fcc Sr (ferromagnetic in r²SCAN, unlike the real metal; the moments lower that metal by about 8 meV per Sr atom), fcc Au, hcp Sc (ferromagnetic in r²SCAN, unlike the real metal; the moments lower that metal by about 40 meV per Sc atom) and trigonal Se.", "No moments survive from a start with parallel spins.", "The band gap is indirect, from Γ to the zone-boundary point k = (0, 1, 0). The least direct gap lies at Γ. Here k is in the reciprocal axes of the conventional cell."]}, "run_times": {"relaxation_and_ground_state": ["The learned potential PET-MAD, first guess at the structure, which DFT may not use (12 atoms): 15 s on 4 vCPUs (AMD EPYC).", "r²SCAN single point, 3 runs (12 atoms): from 7 s (24 k-points) to 22 s (48 k-points, spin-polarised) on 4 vCPUs (AMD EPYC), summing to 44 s.", "r²SCAN relaxation (12 atoms, 48 k-points, 7 steps): 31 s on 4 vCPUs (Intel Xeon).", "r²SCAN single point with band energies (12 atoms, 48 k-points, bands at 66 k-points): 16 s on 16 vCPUs (Intel Xeon).", "r²SCAN single point with band energies (12 atoms, 48 k-points, bands at 27 k-points): 21 s on 4 vCPUs (Intel Xeon).", "r²SCAN+SOC single point with band energies (12 atoms, 24 k-points, bands at 8 k-points): 10 s on 16 vCPUs (AMD EPYC).", "Together these used 14 vCPU-minutes."]}}